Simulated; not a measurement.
{"formula": "Mg5Sb4", "space_group": "Cmce", "property": "band gap", "method": {"name": "HSE06, without phonons or spin–orbit coupling, but for the values that name the coupling", "program": "dft", "known_error": "In our tests HSE06 closed several narrow gaps, of up to 0.3 eV, and an optical one of 0.75 eV. A zero can also be false where the real crystal has a lower symmetry."}, "caution": "The crystal's structure or ground state is in some doubt; see the notes after the results.", "values": {"band_gap_eV": 0.0, "band_gap_with_spin_orbit_eV": 0.0}, "structure": {"cell": {"a": 15.671, "b": 7.242, "c": 7.881}, "sites": [["Mg", "4a", 0, 0, 0], ["Mg", "16g", 0.1486, 0.155, 0.3317], ["Sb", "8d", 0.201, 0, 0], ["Sb", "8f", 0, 0.1308, 0.6414]], "relaxed_in": "r²SCAN", "starting_structure": "a guess, made by putting other elements into another crystal's structure, and relaxing or resizing it with learned potentials"}, "ground_state": {"method": "r²SCAN", "program": "dft", "energy_above_hull_meV_per_atom": 158, "band_gap_eV": 0.0, "band_gap_with_spin_orbit_eV": 0.0, "magnetic_order": "none"}, "notes_on_the_results": {"notes": ["The valence and conduction bands overlap, by at least 0.40 eV.", "When HSE06 is made self-consistent with spin–orbit coupling, any gap is still under 0.05 eV.", "The remaining notes are on the crystal's structure and ground state.", "Another structure of this formula, one built by analogy with a form of Ba₅Sb₄, in space group Pnma, lies 99 meV per atom below the crystal."]}, "run_times": {"this_property": ["HSE06 single point with band energies (18 atoms, 36 k-points, bands at 9 k-points): 67 s on 16 vCPUs (AMD EPYC).", "HSE06+SOC single point with band energies (18 atoms, 36 k-points, bands at 2 k-points): 6.9 min on 16 vCPUs (AMD EPYC).", "Together these used 2.1 vCPU-hours."]}}